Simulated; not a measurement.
{"formula": "C22H12MnO8", "space_group": "P-1", "property": "dielectric response", "method": {"name": "r²SCAN+rVV10 finite displacements for the vibrations and the Born charges, by forces and Berry phases, and HSE06 perturbation theory for the electronic permittivity, at 0 K, in its magnetic order", "program": "dft", "known_error": "In our tests of this method on magnetic insulators in which HSE06 gave a value, most of them with a U, the electronic permittivity was typically 5% from the measured one (12 crystals, whose mean errors reached 10%), and the static one typically 7% (15, many measured at room temperature, whose mean errors reached 21%), but no tested crystal was molecular or hydrogen-bonded."}, "notes": ["Perturbation theory here doesn't take r²SCAN with spin, so the electronic permittivity is HSE06's, on the same structure.", "Any group that turns in the real crystal, and would add to the static permittivity, is held here in one orientation.", "The indices and the reflectance, at normal incidence, hold well below the gap and above the vibrations, and the polarisability is by Clausius and Mossotti's relation. A single permittivity is a mean over directions, and the single index and the reflectance follow from the mean electronic permittivity. The principal indices are listed lowest first, and the birefringence is their spread.", "Tensors have x along a and y in the plane of a and b, and a Born tensor is that of the atom at its site's listed position, with a row for each direction of the field. An element's sites are numbered in the structure's order.", "The listed frequencies are harmonic, at Γ and transverse, with each degenerate set given once. Stability away from Γ wasn't calculated.", "The remaining notes are on the crystal's structure and ground state.", "Without a U, the gap in r²SCAN+rVV10 of a compound with moments on an open d shell can be several times too narrow.", "r²SCAN+rVV10 can choose the wrong magnetic order, or give one to a crystal that really has none."], "caution": "Some of these results are doubtful; see the notes after them.", "values": {"static_permittivity": 4.54, "electronic_permittivity": 3.27, "ionic_permittivity": 1.28, "refractive_index": 1.81, "principal_refractive_indices": [1.548, 1.757, 2.079], "birefringence": 0.531, "reflectance_below_the_gap": 0.083, "electronic_polarisability_Å3_per_formula_unit": 42.3, "static_permittivity_tensor": [[4.36, -0.43, 0.69], [-0.43, 5.05, -0.8], [0.69, -0.8, 4.22]], "electronic_permittivity_tensor": [[2.88, -0.25, 0.59], [-0.25, 3.74, -0.59], [0.59, -0.59, 3.18]], "born_charges_e": [{"site": "Mn", "mean": 2.89, "tensor": [[2.82, -0.2, 0.3], [0.49, 3.05, -0.15], [-0.2, -0.09, 2.82]]}, {"site": "H1", "mean": 0.17, "tensor": [[0.24, -0.01, 0], [-0.01, 0.08, 0.04], [-0.03, 0.05, 0.18]]}, {"site": "H2", "mean": 0.1, "tensor": [[0.12, -0.07, -0.05], [-0.1, 0.02, 0.01], [-0.04, -0.04, 0.16]]}, {"site": "H3", "mean": 0.12, "tensor": [[0.11, 0.01, -0.03], [0, 0.12, -0.01], [-0.07, 0, 0.15]]}, {"site": "H4", "mean": 0.08, "tensor": [[0.14, 0.03, -0.02], [0.03, 0, -0.04], [-0.02, -0.03, 0.12]]}, {"site": "H5", "mean": 0.06, "tensor": [[0.01, -0.03, -0.16], [-0.04, 0.12, 0.01], [-0.16, 0.02, 0.05]]}, {"site": "H6", "mean": 0.94, "tensor": [[0.53, -0.46, 0.39], [-0.35, 1.11, -0.65], [0.35, -0.86, 1.17]]}, {"site": "C1", "mean": -0.33, "tensor": [[-0.38, 0.23, -0.17], [0.32, -0.28, 0.18], [-0.21, 0.13, -0.34]]}, {"site": "C2", "mean": -0.63, "tensor": [[-0.3, 0.44, -0.28], [0.44, -1.09, 0.67], [-0.28, 0.7, -0.51]]}, {"site": "C3", "mean": 0.11, "tensor": [[0.05, 0.07, 0.13], [-0.2, 0.2, -0.34], [0.25, -0.02, 0.09]]}, {"site": "C4", "mean": 0.14, "tensor": [[0.1, -0.29, 0.1], [0.07, 0.32, -0.06], [0.03, -0.34, 0.01]]}, {"site": "C5", "mean": 2.38, "tensor": [[2.17, 0.05, 1.19], [0.2, 3.22, -1.14], [1.14, -1.16, 1.74]]}, {"site": "C6", "mean": 0.37, "tensor": [[0.25, -0.16, 0.27], [-0.3, 0.67, -0.31], [0.23, -0.31, 0.2]]}, {"site": "C7", "mean": -0.26, "tensor": [[-0.02, 0.09, 0.08], [0.15, -0.62, 0.17], [0.07, 0.23, -0.13]]}, {"site": "C8", "mean": 0.0, "tensor": [[0.04, -0.02, -0.04], [-0.01, 0.02, 0.03], [0.1, 0.12, -0.07]]}, {"site": "C9", "mean": -0.11, "tensor": [[-0.08, -0.02, -0.06], [-0.18, -0.03, 0.12], [-0.03, 0.06, -0.23]]}, {"site": "C10", "mean": 1.91, "tensor": [[2.24, 1.25, -0.22], [1.04, 1.13, -0.06], [-0.3, -0.14, 2.37]]}, {"site": "C11", "mean": -0.11, "tensor": [[-0.19, -0.11, -0.02], [0.1, 0, 0.04], [-0.19, -0.07, -0.13]]}, {"site": "O1", "mean": -1.63, "tensor": [[-1.05, -0.4, -0.09], [-0.76, -2.83, 0.64], [0.04, 0.72, -1.01]]}, {"site": "O2", "mean": -1.51, "tensor": [[-1.96, -0.68, -0.68], [-0.64, -1.16, -0.39], [-0.25, -0.11, -1.41]]}, {"site": "O3", "mean": -1.79, "tensor": [[-1.7, -0.07, 0.55], [-0.22, -1.38, 0.54], [0.48, 0.49, -2.27]]}, {"site": "O4", "mean": -1.46, "tensor": [[-1.72, 0.24, -1.04], [0.21, -1.12, 0.62], [-1.01, 0.62, -1.55]]}], "infrared_active_frequencies_cm-1": [96, 104, 113, 134, 155, 167, 175, 185, 189, 206, 257, 293, 306, 331, 358, 378, 433, 451, 508, 551, 558, 577, 646, 698, 716, 736, 784, 794, 812, 839, 868, 899, 919, 982, 995, 1026, 1030, 1058, 1133, 1160, 1164, 1206, 1264, 1294, 1307, 1335, 1349, 1376, 1415, 1442, 1464, 1502, 1537, 1578, 1587, 1632, 1647, 2915, 3156, 3163, 3171, 3192, 3205], "permittivity_that_each_adds": [0.02, 0.06, 0.02, 0.01, 0.09, 0.19, 0.06, 0.05, 0.03, 0.03, 0.07, 0.12, 0.08, 0.04, 0.0, 0.01, 0.0, 0.01, 0.02, 0.02, 0.01, 0.01, 0.0, 0.0, 0.01, 0.0, 0.01, 0.0, 0.0, 0.01, 0.0, 0.01, 0.0, 0.02, 0.0, 0.0, 0.0, 0.0, 0.0, 0.0, 0.0, 0.01, 0.0, 0.07, 0.0, 0.0, 0.01, 0.01, 0.01, 0.0, 0.01, 0.0, 0.0, 0.03, 0.01, 0.02, 0.03, 0.04, 0.0, 0.0, 0.0, 0.0, 0.0], "other_optical_frequencies_cm-1": [68, 87, 109, 123, 126, 134, 165, 187, 195, 214, 229, 273, 299, 351, 373, 431, 442, 458, 535, 572, 598, 645, 658, 693, 724, 762, 773, 801, 822, 833, 870, 895, 913, 928, 974, 994, 1025, 1035, 1119, 1136, 1163, 1203, 1282, 1287, 1311, 1330, 1366, 1399, 1431, 1467, 1533, 1544, 1557, 1587, 1623, 1637, 1665, 2920, 3156, 3165, 3170, 3191, 3205], "highest_polar_longitudinal_frequency_cm-1": 3205}, "structure": {"cell": {"a": 4.599, "b": 9.6, "c": 9.86, "alpha": 76.11, "beta": 80.51, "gamma": 79.32}, "sites": [["Mn", "1a", 0, 0, 0], ["H", "2i", 0.0697, 0.8255, 0.7488], ["H", "2i", 0.1698, 0.6371, 0.3081], ["H", "2i", 0.2987, 0.5943, 0.8848], ["H", "2i", 0.319, 0.2012, 0.6223], ["H", "2i", 0.4038, 0.4039, 0.4457], ["H", "2i", 0.4856, 0.2357, 1.0117], ["C", "2i", 0.0105, 0.7254, 0.7373], ["C", "2i", 0.0749, 0.4643, 0.7983], ["C", "2i", 0.1183, 0.5347, 0.2975], ["C", "2i", 0.1432, 0.5952, 0.813], ["C", "2i", 0.1985, 0.3259, 0.8856], ["C", "2i", 0.1925, 0.2718, 0.355], ["C", "2i", 0.2475, 0.4042, 0.3744], ["C", "2i", 0.3493, 0.1328, 0.4278], ["C", "2i", 0.4042, 0.1144, 0.5667], ["C", "2i", 0.4269, 0.0273, 0.2086], ["C", "2i", 0.4496, 0.0151, 0.3614], ["O", "2i", 0.1009, 0.2119, 0.8951], ["O", "2i", 0.2387, 0.9661, 0.1776], ["O", "2i", 0.3882, 0.9015, 0.8801], ["O", "2i", 0.4171, 0.3337, 0.9519]], "relaxed_in": "r²SCAN+rVV10", "starting_structure": "a measured one from the Crystallography Open Database"}, "ground_state": {"method": "r²SCAN+rVV10", "program": "dft", "energy_above_hull_meV_per_atom": 188, "magnetic_order": "antiferromagnetic"}, "notes_on_the_results": {"notes": ["Of the 1.28 that the ions add to the mean permittivity, 0.19 comes from the vibration at 167 cm⁻¹ (kinetic energy 45% O, 42% Mn and 12% C) and 0.12 from that at 293 cm⁻¹ (68% O, 19% C and 12% Mn). The polar vibrations' mean frequency, weighted by what each adds and taken over inverse squares, is 212 cm⁻¹. That leaves out those under 104 cm⁻¹, which together add only 0.02.", "The lowest optical vibration's kinetic energy is 51% C and 46% O, and the highest one's 92% H.", "A proton lies in a short hydrogen bond, which harmonic vibrations describe poorly.", "The structure's symmetry forbids piezoelectricity.", "For comparison, the crystal was relaxed again and calculated wholly in PBEsol, with a U of 3.9 eV on Mn, without dispersion forces. Its volume there is 6.9% larger. Its gap on the k-mesh is then 2.57 eV. That gives a mean electronic permittivity of 3.31 and a static one of 4.67, with the lowest vibration at 58 cm⁻¹. That relaxation, and any run in PBEsol with phonons or Berry phases, count in this record's times, but not in its values.", "The remaining notes are on the crystal's structure and ground state.", "Its volume ends 9% smaller than in the measured structure from which it began."]}, "run_times": {"this_property": ["r²SCAN+rVV10 finite-difference Γ-point phonons with their ground state (86 atoms, 3×3×3 k-mesh, spin-polarised): 68 min on 16 vCPUs (Intel Xeon).", "r²SCAN+rVV10 single point with Berry-phase polarisation, 130 runs (86 atoms, 36 k-points, spin-polarised): 22 s to 3.2 min each on 16 vCPUs, summing to 2.7 h.", "HSE06 single point (86 atoms, 8 k-points, spin-polarised): 1.9 min on 16 vCPUs (Intel Xeon).", "HSE06 DFPT permittivity and Born charges with their ground state (86 atoms, 8 k-points, further k-points of its own for the field's response, spin-polarised): 17 min on 32 vCPUs (AMD EPYC).", "PBEsol+U single point, 2 runs (86 atoms, spin-polarised): 18 s (18 k-points) and 31 s (48 k-points) on 16 vCPUs (Intel Xeon).", "PBEsol+U relaxation (86 atoms, 18 k-points, spin-polarised, 13 steps): 57 s on 16 vCPUs (Intel Xeon).", "PBEsol+U single point with band energies, 3 runs (86 atoms, 48 k-points, spin-polarised): from 37 s (bands at 15 k-points) to 2.4 min (bands at 70 k-points) on 16 vCPUs (Intel Xeon), summing to 4.0 min.", "PBEsol+U DFPT Γ-point phonons, permittivity and Born charges with their ground state (86 atoms, 18 k-points, further k-points of its own for the field's response, spin-polarised): 8.3 min on 16 vCPUs (Intel Xeon).", "Together these used 74 vCPU-hours."]}}